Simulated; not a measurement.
{"formula": "CaLaMg17", "space_group": "R3m", "property": "orbital make-up of the electronic states", "method": {"name": "r²SCAN, with Löwdin's projections of the states", "program": "our DFT code", "known_error": "In our tests on 61 crystals, our DFT code and VASP agreed within 0.05 eV on a centre and 1 point on a share nine times in ten, but another choice of orbitals often changes a share by 10 to 60% of itself, and typically moves a centre by 0.1 eV, or by 0.3 for an early metal's d and 0.7 for a metal's p."}, "notes": ["Our DFT code projects the states on free atoms' orbitals, made orthogonal by Löwdin's method, and our own script averages over energy, so counts and shares are approximate.", "A shell's centre is the mean energy of the middle 80% of its filled states, over all its element's atoms, and its marks are the means around their 10% and 90% points. Its count includes its share of the bonds, so a formally empty shell has one too.", "Energies are from the Fermi level, and states are counted down to −12 eV, or −17 for La 5d. A shell may have gaps between its marks, so its centre is a mean and needn't be a level. Weight in a distant band can pull a mark far out, and the centre too.", "Densities of states are of both spins, and are converged to about 5%, except beside narrow peaks and in dips. Those at the Fermi level are averaged over about 0.1 eV, so beside a steep edge they take in its tail.", "The empty d shell of Ca is projected on for the shares, and not for the counts.", "The d shells of Ca and La are wide enough to take in part of the neighbours' states, so their weight in the filled states and at the Fermi level can be too high.", "The f shell of La is empty in the free atom, so its count is mixed in from other states, and its weight in the filled states and at the Fermi level depends much on the projection."], "caution": "Some of these results are doubtful; see the notes after them.", "values": {"filled_shells": {"La 5d": {"electrons_per_atom": 3.1, "centre_eV": -1.16, "lower_mark_eV": -3.2, "upper_mark_eV": -0.2}, "La 4f": {"electrons_per_atom": 0.1, "centre_eV": -0.81, "lower_mark_eV": -2.5, "upper_mark_eV": -0.1}}, "states_at_the_fermi_level_per_eV_per_atom": 0.42, "mean_states_per_eV_per_atom_in_ranges_from_the_fermi_level": {"−1.5 to 0 eV": 0.49, "−0.3 to 0 eV": 0.48, "0 to 0.3 eV": 0.37, "0 to 1.5 eV": 0.51}, "shares_at_the_fermi_level_percent": {"La 5d": 16, "Ca 3d": 11, "La 4f": 1, "the rest": 72}, "states_at_the_fermi_level_per_eV_per_atom_of_its_element": {"Ca 3d": 0.85, "La 5d": 1.31, "La 4f": 0.11}}, "structure": {"cell": {"a": 10.348, "c": 15.27}, "sites": [["Ca", "3a", 0, 0, 0.0009], ["La", "3a", 0, 0, 0.3308], ["Mg", "3a", 0, 0, 0.5658], ["Mg", "3a", 0, 0, 0.764], ["Mg", "9b", 0.1635, 0.8365, 0.1512], ["Mg", "9b", 0.1642, 0.8358, 0.4962], ["Mg", "9b", 0.1687, 0.8313, 0.8463], ["Mg", "18c", 0.0004, 0.2997, 0.6646]], "relaxed_in": "r²SCAN", "starting_structure": "a calculated one from the Alexandria database"}, "ground_state": {"method": "r²SCAN", "program": "our DFT code", "energy_above_hull_meV_per_atom": 8, "magnetic_order": "none"}, "notes_on_the_results": {"notes": ["Within 1.5 eV of the Fermi level the density of states, per eV and atom and averaged over about 0.1 eV, is highest (1.28) at the upper end of that range. Within 1.5 eV of the Fermi level it is lowest (0.29) at +0.55 eV.", "The rest of the states lies in shells that aren't named, such as most elements' outer s, or in no orbital, as between the atoms. At the Fermi level it is so large that the named shells are a poor description. Most metals' empty p shells aren't projected on, so their neighbours' counts and shares take in part of that weight."]}, "run_times": {"this_property": ["Our DFT code, r²SCAN single point with density of states, 2 runs (19 atoms, 5×5×5 k-mesh, 9×9×9 k-mesh for the density of states): 59 to 61 s each on 16 vCPUs (AMD EPYC).", "Of these, the runs added for the analysis of the shells (methods run: r²SCAN) used 16 vCPU-minutes.", "Of these, the runs added for the analysis of the Fermi level (methods run: r²SCAN) used 16 vCPU-minutes.", "A calculation may also rest on runs that weren't added for it."]}}